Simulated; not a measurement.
{"formula": "NbSiO4", "space_group": "I4_1/amd", "property": "band gap", "method": {"name": "HSE06, without phonons or spin–orbit coupling", "program": "dft", "known_error": "In our one test on a magnet of a 4d or 5d metal HSE06's gap was about 2 eV wider than the measured one, and in 44 magnetic insulators of 3d metals it missed by 0.7 eV on average."}, "notes": ["An atomic sphere holds only a third to three quarters of a 4d or 5d ion's spin.", "Coordinates of k are in the reciprocal axes of the conventional cell.", "The remaining notes are on the crystal's structure and ground state.", "r²SCAN can choose the wrong magnetic order, or give one to a crystal that really has none."], "structure": {"origin_choice": 2, "cell": {"a": 6.612, "c": 5.861}, "sites": [["Nb", "4a", 0, 0.75, 0.125], ["Si", "4b", 0, 0.25, 0.375], ["O", "16h", 0, 0.0702, 0.1876]], "relaxed_in": "r²SCAN", "starting_structure": "a calculated one from the Alexandria database"}, "values": {"band_gap_eV": 2.25, "gap_type": "indirect", "valence_top_at": "zone-boundary point k = (1, 0, 0)", "conduction_bottom_at": "Γ", "least_direct_gap_eV": 2.58, "least_direct_gap_at": "zone-boundary point k = (1, 0, 0)", "sizes_of_the_largest_moments_within_atomic_spheres_μB": {"Nb": 0.56}}, "ground_state": {"method": "r²SCAN", "program": "dft", "energy_above_hull_meV_per_atom": 101, "band_gap_eV": 0.91, "magnetic_order": "antiferromagnetic"}, "run_times": {"this_property": ["HSE06 single point with band energies (12 atoms, 4×4×4 k-mesh, bands at 1 k-point, spin-polarised): 33 s on 16 vCPUs (AMD EPYC)."]}}